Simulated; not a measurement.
{"fragment": "AlH2(N(CH3)3)", "formula": "AlC3H11N", "face": "θ-CuAl₂(101)", "about": "Part of a network of reactions for the thermal atomic layer deposition of CuAl2 on itself. The slab was cut from the crystal at rev-vdW-DF2's lattice (a = 6.044, c = 4.870 Å), and is 6.3 Å thick, with its lowest 42% of atoms held and Al and Cu outermost. In rev-vdW-DF2 its surface energy is 20% above that of the lowest face that was tried, (001), at chemical potentials midway between those of the film's equilibria with its two neighbouring solids. In rev-vdW-DF2's tests of this slab with Cl, CO and an adatom, a finer k-mesh than the energies' moved an energy of adsorption by up to 0.03 eV (2.5%), a wider cell (where the site was the same) by 0.01 eV (1.1%), and more held layers by 0.11 eV (10.4%), where the percentages are of those energies' mean size. By rev-vdW-DF2's static energies this ending would take up more Al even at the film's Al-poor limit, so a lone fragment here binds to a face that would probably be partly covered. The film is taken to be this form of the crystal, though it may grow in another, or be amorphous.", "method": "Plane-wave PAW DFT. rev-vdW-DF2 made the structures and vibrations, from starts that learned potentials proposed, and r²SCAN+rVV10, optB88-vdW and RPBE are single points on those structures. optB88-vdW is close kin to rev-vdW-DF2, so their agreement shows little, and RPBE has no dispersion, so it binds large fragments too weakly. A star marks what is adsorbed. Each fragment is alone in its cell on a clean face, where a film that grows is crowded and rough. Energies are electronic, with no zero-point energy unless they say so. The slab is Al48Cu24, with its lowest 30 atoms held, in a cell of 1.41 nm² by 25 Å, with a dipole correction. Its k-mesh is 2×2 shifted for structures and 3×3 shifted for energies, which are extrapolated from a Gaussian smearing of 0.2 eV. Each energy had a search for lower electronic states. rev-vdW-DF2's also tested for a magnet, and the other methods have spin only where it found one. Free molecules and solids were relaxed in rev-vdW-DF2 too, in cells and meshes of their own, and each method has one cutoff for them and the slab. Atoms count as bonded within 1.22 times the sum of their covalent radii plus 0.1 Å, and hollows of different stacking aren't told apart. Wavenumbers are with the slab held still, so by the reduced mass the stretch of a bond to one of its atoms is too low, by up to about half where that atom is much the lighter.", "search": "The learned potential PET-MAD relaxed 112 starts, which were made by docking it at random sites. It then tried 96 changes to the lowest. Another learned potential relaxed 144 more starts. DFT relaxed 5 of the proposed structures.", "known_errors": ["Against 9 binding energies of H, O and small molecules on Ru, Rh and Ir, derived from measurements, the mean absolute error was 0.33 eV (29% of the mean size) in rev-vdW-DF2, 0.49 (43%) in r²SCAN+rVV10, 0.33 (29%) in optB88-vdW and 0.29 (25%) in RPBE. In rev-vdW-DF2, all of them were too strong. RPBE's error is mostly that of NH₃ and two alkanes, which it binds too weakly or not at all. In rev-vdW-DF2, 7 differences between them of over 0.2 eV (0.61 on average) were 25% off, and 100% had the right sign. So rev-vdW-DF2 missed our pass mark (0.2 eV and 25%, with differences under 50% off and 85% right in sign). Trends between faces are barely tested. No measured case had a halogen, a precursor or a large ligand, or was on Mo or a compound.", "In all 26 whole reactions that were checked against tabulated enthalpies (of metal halides, carbonyls and RuO₄), all four methods put the way from the gaseous precursor to the film too far uphill, by a mean 1.6 to 1.9 eV a molecule (47% to 57% of the mean size). Their spread doesn't show this error, and how it's shared among the steps is unknown.", "A random 75 early fragments were searched again, about three times as hard and from another seed. In rev-vdW-DF2 that found a state over 0.1 eV lower (3% of a mean formation energy) in 6 of them, by at most 0.8 eV. The larger ones among them had had about 50 to 65 starts on PET-MAD, where later ones have 112."], "first_starts_that_became_something_else_on_PET-MAD": {"AlH(N(CH3)3)* + H*": 18, "Al(N(CH3)3)* + 2 H*": 1}, "formation_energy_eV": {"reaction": "Al(solid) + 3 CH4(g) + NH3(g) → AlH2(N(CH3)3)* + 2 H2(g)", "rev-vdW-DF2": 1.38, "r²SCAN+rVV10": 1.52, "optB88-vdW": 1.25, "RPBE": 2.81, "range": "1.56 eV, 90% of their mean size (0.27 eV without RPBE)", "signs": "agree"}, "in_rev-vdW-DF2": {"bonded": "Al to 4 Al and 1 Cu; H to 1 Al (×2)", "bonds_to_the_slab_Å": {"Al1–Cu(s)": [2.48], "Al1–Al(s)": [2.77, 2.78, 2.93, 3.11], "H15–Al(s)": [1.8], "H16–Al(s)": [1.84]}, "own_bonds_Å": {"Al1–N6": 2.1, "C2–N6": 1.48, "N6–C7": 1.49, "N6–C11": 1.48, "Al1–H15": 1.71, "Al1–H16": 1.73}, "bader_charge_e": -0.09, "bader_charges_e": {"Al1": 1.59, "C2": 0.29, "N6": -1.12, "C7": 0.28, "C11": 0.28}, "work_function_eV": {"clean": 4.6, "with_it": 3.31}, "d_band_centre_of_the_bonded_atoms_when_clean_eV": -3.3, "largest_move_of_a_slab_atom_Å": 0.51, "wavenumbers_cm-1": "28 49 61 102 135 171 239 242 264 288 294 307 409 414 483 511 618 794 969 981 986 1034 1044 1079 1082 1210 1227 1229 1239 1389 1389 1410 1424 1431 1431 1433 1451 1452 1461 2920 2923 2929 3003 3007 3014 3030 3037 3046", "poses_and_their_eV_above_it_on_the_structures_mesh": [["Al to 4 Al and 1 Cu; H to 1 Al (×2)", 0.0], ["Al to 2 Al and 1 Cu; H to 1 Al", 0.09]], "structure_Å": "Al1 0.00 0.00 1.11; C2 -0.82 -0.12 3.93; H3 -0.60 -0.25 5.00; H4 -1.32 0.84 3.77; H5 -1.48 -0.93 3.58; N6 0.45 -0.15 3.16; C7 1.14 -1.45 3.38; H8 1.37 -1.57 4.45; H9 2.06 -1.47 2.79; H10 0.49 -2.27 3.05; C11 1.33 0.96 3.58; H12 2.26 0.93 3.00; H13 1.56 0.87 4.66; H14 0.83 1.92 3.39; H15 -0.94 -1.43 1.21; H16 -1.43 0.95 1.34; Al(s) -0.02 -0.06 -1.81; Al(s) -1.91 1.36 -0.39; Cu(s) 2.08 -0.20 -0.22; Al(s) 1.13 2.21 -0.13; Al(s) -2.13 -1.95 -0.04"}, "run_times": ["a search for a fragment's poses with the learned potential PET-MAD (88 atoms): 803 s on 16 vCPUs (AMD EPYC).", "relaxations with a learned potential, and not DFT (88 atoms): 13 s on one shared H100.", "rev-vdW-DF2 relaxation of a slab, 6 runs (72 to 88 atoms): 53 to 489 s each on 16 vCPUs (AMD EPYC, Intel Xeon).", "rev-vdW-DF2 single point on a slab, with a search for lower electronic states, 4 runs (72 to 88 atoms): 18 to 295 s each on 16 vCPUs (AMD EPYC, Intel Xeon).", "r²SCAN+rVV10 single point on a slab, with a search for lower electronic states, 2 runs (72 to 88 atoms): 305 to 322 s each on 16 vCPUs (AMD EPYC, Intel Xeon).", "optB88-vdW single point on a slab, with a search for lower electronic states, 2 runs (72 to 88 atoms): 32 to 64 s each on 16 vCPUs (AMD EPYC, Intel Xeon).", "RPBE single point on a slab, with a search for lower electronic states, 2 runs (72 to 88 atoms): 27 to 84 s each on 16 vCPUs (AMD EPYC, Intel Xeon).", "rev-vdW-DF2 force constants of an adsorbate by finite differences in the DFT code, 3 runs (88 atoms): 508 to 907 s each on 16 vCPUs (AMD EPYC, Intel Xeon)."]}